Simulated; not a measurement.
{"formula": "YH2", "space_group": "Fm-3m", "property": "relaxed structure and ground state", "method": {"name": "LAK", "program": "VASP 6.6.1", "in_general": "The crystal is relaxed with density functional theory in VASP, a plane-wave PAW code, using LAK, a meta-GGA functional, with spin. DFT starts from a learned potential's guess (PET-MAD or PET-OMat) where that lies near the starting structure, and from the starting structure too where the guess goes far. A few collinear magnetic orders are tried wherever a moment survives, and the relaxation keeps the starting symmetry unless such an order lowers it. All this is at 0 K, for perfectly ordered crystals, without zero-point energy, spin–orbit coupling, a Hubbard U or long-range dispersion forces. VASP gives the energies, forces and stresses, and our own optimiser moves the atoms and the cell, with the stress corrected for the finite cutoff."}, "values": {"volume_Å3_per_atom": 12.08, "density_g_per_cm3": 4.16, "formation_energy_eV_per_atom": -0.765, "band_gap_eV": 0.0, "magnetic_order": "none"}, "structure": {"cell": {"a": 5.254}, "sites": [["Y", "4a", 0, 0, 0], ["H", "8c", 0.25, 0.25, 0.25]], "relaxed_in": "LAK", "starting_structure": "a measured one from the Crystallography Open Database", "before_relaxation": {"space_group": "Fm-3m", "cell": {"a": 5.199}, "sites": [["Y", "4a", 0, 0, 0], ["H", "8c", 0.25, 0.25, 0.25]]}}, "measured": ["Measured at an unlisted temperature: a = 5.199 Å (Wyckoff, Crystal Structures, volume 1, 1963; COD 9009050). The relaxed volume is 3.2% larger."], "notes_on_the_results": {"notes": ["Relaxed YH₂: space group Fm-3m, 3 atoms in the primitive cell, 12.08 Å³ per atom, 4.16 g/cm³", "Neighbours: Y has 8 H at 2.27 Å [YH₈ cube]. H has 4 Y at 2.27 Å. The shortest Y–Y distance is 3.71 Å.", "Formation energy: −0.765 eV per atom, from hcp Y (space group P6_3/mmc, ferromagnetic in LAK, unlike the real metal) and H₂ molecules.", "Magnetism: no moments. Weak ones appear on a coarse mesh of k-points, but not on the finest.", "Band gap (LAK): none, so it is a metal. The density of states at the Fermi level, averaged over about 0.1 eV, is 0.22 per eV per atom."]}, "run_times": {"this_calculation": ["The learned potential PET-MAD, first guess at the structure, which DFT may not use (3 atoms): 15 s on 4 vCPUs (Intel Xeon).", "VASP, LAK single point, 4 runs (3 atoms, light settings): from 20 s (9×9×9 k-mesh) to 63 s (9×9×9 k-mesh, spin-polarised) on 4 vCPUs, summing to 2.4 min.", "The learned potential PET-OMat, finite-difference Hessian to precondition DFT's relaxation, 3 runs (3 atoms): 10 to 15 s each on 4 vCPUs (Intel Xeon), summing to 37 s.", "VASP, LAK relaxation, 3 runs (3 atoms, spin-polarised, 3 steps): from 2.3 min (8×8×8 k-mesh) to 6.0 min (14×14×14 k-mesh) on 4 vCPUs (Intel Xeon), summing to 13 min.", "VASP, LAK single point with band energies (3 atoms, 11×11×11 k-mesh, bands at 108 k-points): 78 s on 4 vCPUs (AMD EPYC).", "Together these used 69 vCPU-minutes."]}}